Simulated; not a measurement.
{"formula": "TiPdPtGa", "space_group": "I-4m2", "property": "relaxed structure and formation energy", "method": {"name": "r²SCAN", "program": "our DFT code", "known_error": "On alloys and other crystals with few anions or none in our tests, it missed measured formation enthalpies by 0.05 eV per atom and volumes by 1.5% on average. Its competing phases and elements may have used any of our builds. Put on one zero, their energies agreed within 0.13 meV per atom in nine of ten, but about one magnetic run in fifty ended in another state."}, "notes": ["A learned potential took the relaxation's first steps, and DFT finished it. No distortion of lower symmetry was looked for, except any that an order of spins or orbitals brings, so the crystal may be unstable against one.", "The values with spin–orbit coupling rest on a further run, with no atom moved and the spins started along c. All the others leave it out. In our tests on six compounds, our DFT code and VASP differed by 0.01 eV per atom on average in the coupling's effect on the formation energy.", "The hull is built from a list of measured and predicted phases of these elements, in the same method. Most of those were relaxed by a learned potential and then loosely by DFT, which in a few left the potential's cell as it was.", "In our tests the cohesive energies of 22 transition metals missed by 0.4 eV per atom on average, and a compound carries its elements' errors in proportion.", "The states at the Fermi level are averaged over about 0.1 eV.", "Our list of phases has no other structure of this formula, so none was compared.", "r²SCAN can give a metal moments that are too large, or that the real one lacks, and can choose the wrong order."], "values": {"formation_energy_eV_per_atom": -0.792, "energy_above_hull_meV_per_atom": 42, "cohesive_energy_eV_per_atom": 5.12, "band_gap_eV": 0.0, "states_at_fermi_level_per_eV_per_atom": 0.31, "unenhanced_sommerfeld_coefficient_mJ_per_K2_per_mol_of_atoms": 0.73, "density_g_per_cm3": 11.66, "volume_Å3_per_atom": 14.92, "magnetic_order": "ferromagnetic", "kind_of_order_is_decided_in_this_method": true, "net_moment_μB_per_formula_unit": 0.92, "formation_energy_with_spin_orbit_eV_per_atom": -0.782, "band_gap_with_spin_orbit_eV": 0.0, "states_at_fermi_level_with_spin_orbit_per_eV_per_atom": 0.33, "dimensions_of_bonding": 3, "is_polar": false, "nearest_neighbours_Å": {"Pd–Ga": 2.73, "Ti–Pd": 2.73, "Ti–Pt": 2.73}, "neighbours": {"Ti": "4 Pd at 2.73 Å, 4 Pt at 2.73 Å and 4 Ga at 2.85 Å [cuboctahedron]", "Pd": "4 Ti at 2.73 Å, 4 Ga at 2.73 Å and 4 Pt at 2.85 Å [cuboctahedron]", "Pt": "4 Ti at 2.73 Å, 4 Ga at 2.73 Å and 4 Pd at 2.85 Å [cuboctahedron]", "Ga": "4 Pd at 2.73 Å, 4 Pt at 2.73 Å and 4 Ti at 2.85 Å [cuboctahedron]"}, "lowest_mixture_of_other_formulas": [{"formula": "Pd2Ga", "space_group": "Pnma", "share_of_atoms": 0.375, "formation_energy_eV_per_atom": -0.645, "structure_is_from": "the Materials Project"}, {"formula": "TiPtGa", "space_group": "P-62c", "share_of_atoms": 0.375, "formation_energy_eV_per_atom": -0.909, "structure_is_by_analogy": true}, {"formula": "TiPt", "space_group": "P2_1/m", "share_of_atoms": 0.25, "formation_energy_eV_per_atom": -1.005, "structure_is_by_analogy": true}], "energy_above_that_mixture_meV_per_atom": 42}, "structure": {"cell": {"a": 4.025, "c": 7.368}, "sites": [["Ti", "2a", 0, 0, 0], ["Pd", "2c", 0, 0.5, 0.25], ["Pt", "2d", 0, 0.5, 0.75], ["Ga", "2b", 0, 0, 0.5]], "relaxed_in": "r²SCAN", "before_relaxation": {"source": "a calculated one from the Alexandria database", "space_group": "I-4m2", "cell": {"a": 4.154, "c": 7.104}, "sites": [["Ti", "2a", 0, 0, 0], ["Pd", "2c", 0, 0.5, 0.25], ["Pt", "2d", 0, 0.5, 0.75], ["Ga", "2b", 0, 0, 0.5]]}}, "notes_on_the_results": {"notes": ["The formation energy is relative to ω-Ti (lower in r²SCAN than its usual form), fcc Pd (ferromagnetic in r²SCAN, unlike the real metal; the moments lower that metal by about 10 meV per Pd atom), fcc Pt and α-Ga."]}, "run_times": {"relaxation_and_ground_state": ["The learned potential PET-MAD, first guess at the structure, which DFT may not use (4 atoms): 15 s on 4 vCPUs (AMD EPYC).", "Our DFT code, r²SCAN single point, 9 runs: from 4 s (4 atoms, 576 k-points, light settings) to 26 s (8 atoms, 288 k-points, spin-polarised, light settings) on 4 vCPUs, summing to 1.8 min.", "Our DFT code, r²SCAN single point, 5 runs (16 atoms, spin-polarised): from 10 s (144 k-points, light settings) to 36 s (864 k-points) on 16 vCPUs, summing to 2.0 min.", "Our DFT code, r²SCAN relaxation (4 atoms, 600 k-points, spin-polarised, 4 steps): 22 s on 4 vCPUs (Intel Xeon).", "Our DFT code, r²SCAN relaxation, 2 runs (spin-polarised, 5 steps): 17 s (4 atoms, 3,456 k-points) and 93 s (16 atoms, 864 k-points) on 16 vCPUs (AMD EPYC).", "Our DFT code, r²SCAN single point with band energies (4 atoms, 3,456 k-points, bands at 301 k-points, spin-polarised): 11 s on 16 vCPUs (AMD EPYC).", "Our DFT code, r²SCAN single point with density of states (4 atoms, 14×14×14 k-mesh, spin-polarised): 18 s on 16 vCPUs (Intel Xeon).", "Our DFT code, r²SCAN+SOC single point with density of states (4 atoms, 14×14×14 k-mesh): 24 s on 16 vCPUs (AMD EPYC).", "Together these used 85 vCPU-minutes."]}}